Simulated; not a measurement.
{"formula": "La5GaSe8", "space_group": "I-4", "property": "Seebeck coefficient against doping and temperature", "of": {"carriers": "electrons"}, "method": {"name": "Boltzmann equation at a constant relaxation time, on HSE06's bands with spin–orbit coupling, as our own script fitted them to its levels and r²SCAN's", "program": "The DFT code and BoltzTraP2 26.3.1", "known_error": "In our only tests with gaps over 1 eV in r²SCAN, on three oxides and TiCoSb, whose gaps reach 2.2 eV, it fell short of all 14 measured coefficients, typically by a third."}, "notes": ["BoltzTraP2 interpolated the bands from 127 k-points that symmetry leaves distinct, and misses further points near the edges by about 1 meV.", "Each mass is that of one parabolic band with as many electrons and the same conductivity or Seebeck coefficient.", "The values without an axis are for grains of all orientations side by side.", "While one sign of carrier conducts, the coefficient depends on how the relaxation time changes with energy, and not on its length. The second set of values has scattering in proportion to the density of states, which in doped crystals missed measurements by more, nearly always falling short, and sometimes had the wrong sign.", "Doping only moves the Fermi level in the static crystal's bands, which is crude at 10²¹ per cm³. Phonon drag and polarons are left out, and whether the crystal can be so doped or so heated isn't calculated.", "The remaining notes are on the crystal's structure and ground state.", "The gap in r²SCAN+rVV10 is typically 20 to 30% too narrow, by our tests."], "caution": "Some of these results are doubtful; see the notes after them.", "values": {"net_doping_per_cm3": [1e+18, 1e+19, 1e+20, 1e+21], "seebeck_coefficient_microvolt_per_K": {"300 K": [-428, -236, -85, -57], "600 K": [-538, -343, -174, -106], "900 K": [-634, -438, -257, -143]}, "seebeck_coefficient_with_scattering_by_density_of_states_microvolt_per_K": {"300 K": [-367, -178, -34, 5], "600 K": [-458, -262, -84, 1], "900 K": [-523, -326, -139, -19]}, "seebeck_coefficient_by_axis_microvolt_per_K": {"a": {"300 K": [-427, -235, -85, -57], "600 K": [-538, -343, -173, -103], "900 K": [-631, -435, -254, -137]}, "c": {"300 K": [-428, -237, -85, -59], "600 K": [-540, -344, -175, -114], "900 K": [-640, -443, -264, -155]}}, "conductivity_over_relaxation_time_1e18_per_ohm_m_s": {"300 K": [0.042, 0.41, 3.4, 18], "600 K": [0.033, 0.33, 2.8, 18], "900 K": [0.026, 0.25, 2.3, 17]}, "conductivity_over_relaxation_time_by_axis_1e18_per_ohm_m_s": {"a": {"300 K": [0.044, 0.43, 3.5, 19], "600 K": [0.035, 0.34, 3.0, 18], "900 K": [0.027, 0.26, 2.4, 17]}, "c": {"300 K": [0.037, 0.37, 3.0, 16], "600 K": [0.03, 0.29, 2.6, 16], "900 K": [0.023, 0.23, 2.1, 16]}}, "undoped_seebeck_coefficient_microvolt_per_K": {"900 K": 74}, "undoped_seebeck_coefficient_with_scattering_by_density_of_states_microvolt_per_K": {"900 K": -382}, "undoped_seebeck_coefficient_by_axis_microvolt_per_K": {"a": {"900 K": 253}, "c": {"900 K": -825}}, "undoped_conductivity_over_relaxation_time_1e18_per_ohm_m_s": {"900 K": 0.00019}, "undoped_conductivity_over_relaxation_time_by_axis_1e18_per_ohm_m_s": {"a": {"900 K": 0.00024}, "c": {"900 K": 9.6e-05}}, "undoped_carriers_of_each_sign_per_cm3": {"900 K": 3600000000000000.0}, "fermi_level_above_the_conduction_band_bottom_eV": {"300 K": [-0.06, 0.0, 0.11, 0.32], "600 K": [-0.19, -0.07, 0.07, 0.29], "900 K": [-0.36, -0.18, 0.01, 0.26]}, "conductivity_mass_in_electron_masses": {"300 K": [0.67, 0.69, 0.84, 1.6], "600 K": [0.85, 0.87, 1.0, 1.6], "900 K": [1.1, 1.1, 1.2, 1.7]}, "seebeck_mass_in_electron_masses": {"300 K": [0.6, 0.6, 0.65, 1.9], "600 K": [0.71, 0.72, 0.82, 1.9], "900 K": [0.99, 1.0, 1.1, 1.9]}, "highest_power_factor_over_relaxation_time_1e10_W_per_m_K2_s": {"300 K": 5.8, "600 K": 20, "900 K": 35}, "doping_at_that_power_factor_per_cm3": {"300 K": 1e+21, "600 K": 1e+21, "900 K": 1e+21}, "seebeck_coefficient_at_that_power_factor_microvolt_per_K": {"300 K": -57, "600 K": -106, "900 K": -143}, "with_a_coefficient_of_at_least_100_microvolt_per_K": {"highest_power_factor_over_relaxation_time_1e10_W_per_m_K2_s": {"300 K": 2.8}, "doping_at_that_power_factor_per_cm3": {"300 K": 4e+19}, "seebeck_coefficient_at_that_power_factor_microvolt_per_K": {"300 K": -141}}, "gap_of_these_bands_eV": 1.66}, "structure": {"cell": {"a": 9.078, "c": 9.039}, "sites": [["La", "2a", 0, 0, 0], ["La", "8g", 0.1309, 0.2482, 0.6206], ["Ga", "2c", 0, 0.5, 0.25], ["Se", "8g", 0.0747, 0.1718, 0.2983], ["Se", "8g", 0.0754, 0.321, 0.9409]], "relaxed_in": "r²SCAN+rVV10", "starting_structure": "a calculated one from the Alexandria database"}, "ground_state": {"method": "r²SCAN+rVV10", "program": "dft", "energy_above_hull_meV_per_atom": 37, "magnetic_order": "none"}, "notes_on_the_results": {"notes": ["The bands are r²SCAN's, corrected by a fit to HSE06's own levels at 35 k-points. Near the edges the fit misses a point that is left out of it by about 5 meV, on average.", "The bands have a gap of 1.66 eV, against a gap of 1.36 eV in r²SCAN with spin–orbit coupling. HSE06 places f bands only roughly, so these results would be unreliable if the narrow f bands of La lay near a band edge, which this calculation doesn't tell.", "Within 0.3 eV of their bottom, the conduction bands have minima at Γ (one valley) and at Γ (one valley, 0.22 eV higher).", "The undoped values hang on the gap, and the coefficient above all on the assumption that electrons and holes have the same relaxation time. At 900 K the two sets disagree even in its sign, so the bands alone don't settle it. At 900 K they hold only for a perfect crystal, since a real one's defects can outnumber so few carriers. At 900 K the coefficient can be tens of μV/K off, since the sums count no state over 18 kT from the Fermi level. At 300 and 600 K the gap is too wide for the sums to give them.", "The highest power factor is sought among the dopings of 10¹⁷ to 10²¹ per cm³ that give the coefficient the carriers' own sign, and leave the Fermi level within 0.5 eV of the gap. At 300, 600 and 900 K it is still rising at one of those limits. At 300 K its coefficient is under 100 μV/K in size, so the carriers' own conduction of heat would leave a poor thermoelectric."]}, "run_times": {"this_property": ["r²SCAN single point, 2 runs (14 atoms): 14 s (3×3×3 k-mesh) and 26 s (96 k-points) on 4 vCPUs (AMD EPYC).", "r²SCAN single point with band energies (14 atoms, 3×3×3 k-mesh, bands at 44 k-points): 15 s on 16 vCPUs (AMD EPYC).", "r²SCAN single point with band energies (14 atoms, 3×3×3 k-mesh, bands at 8 k-points): 16 s on 4 vCPUs (AMD EPYC).", "r²SCAN+SOC single point with band energies, 6 runs (14 atoms, 3×3×3 k-mesh): from 12 s (bands at 4 k-points) to 2.8 min (bands at 51 k-points) on 16 vCPUs, summing to 8.6 min.", "Gaussian-process model of a hybrid's correction to the bands, 3 runs: 2 s each on 4 vCPUs (AMD EPYC), summing to 6 s.", "HSE06+SOC single point with band energies, 5 runs (14 atoms, 16 k-points, bands at 6 k-points, light settings): 3.3 to 5.2 min each on 32 vCPUs (Intel Xeon), summing to 21 min.", "BoltzTraP2, band interpolation and Boltzmann transport (14 atoms, 20 bands, 127 irreducible k-points): 6 s on 4 vCPUs (AMD EPYC).", "BoltzTraP2, band interpolation and search for valleys (14 atoms, 20 bands, 127 irreducible k-points): 3 s on 4 vCPUs (AMD EPYC).", "Together these used 13 vCPU-hours."]}}